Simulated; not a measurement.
{"formula": "Sb2Te", "space_group": "P-3m1", "property": "dilute substitutional solute", "of": {"solute": "Si"}, "method": {"name": "r²SCAN+rVV10 supercell, relaxed in a fixed cell and corrected for its strain", "program": "dft", "known_error": "In pure non-magnetic metals, plain r²SCAN missed 22 measured heats of solution by 0.13 eV on average and up to 0.5, 32 changes of volume by 0.6 Å³ and up to 3.8, with transition metals' the worst, and 18 bindings with a vacancy by 0.07 eV and up to 0.2, and all three heats at saturation were 0.3 to 0.7 eV too high; no compound was checked."}, "notes": ["One atom of Si took the place of one of Sb or Te in a supercell of 63 atoms that repeats every 11.4 Å, and the atoms were relaxed in the fixed cell. Each of five unlike sites was calculated.", "An element's sites are numbered in the order in which the structure lists them.", "The values leave out spin–orbit coupling."], "caution": "Some of these results are doubtful; see the notes after them.", "values": {"replaces": "Sb", "site": ["Sb", "2d", "1/3", "2/3", 0.11], "heat_of_solution_from_its_element_eV": 0.5, "chemical_potential_of_the_replaced_atom_for_that_heat_from_its_element_eV": 0.0, "heat_of_solution_at_saturation_eV": 0.54, "change_of_volume_Å3_per_solute_atom": -12.6}, "structure": {"cell": {"a": 4.31, "c": 17.787}, "sites": [["Sb", "2c", 0, 0, 0.3489], ["Sb", "2d", "1/3", "2/3", 0.11], ["Sb", "2d", "1/3", "2/3", 0.4343], ["Te", "1a", 0, 0, 0], ["Te", "2d", "1/3", "2/3", 0.7948]], "relaxed_in": "r²SCAN+rVV10", "starting_structure": "a calculated one from the Materials Project"}, "ground_state": {"method": "r²SCAN+rVV10", "program": "dft", "energy_above_hull_meV_per_atom": 6, "magnetic_order": "none"}, "notes_on_the_results": {"notes": ["Its heat of solution on Sb2 is 0.50 eV, counted from Si (space group Fd-3m). That is for the growth of the host that favours the solute most, with a chemical potential, counted from the element at 0 K, of 0.00 eV for Sb, in equilibrium with elemental Sb. The heat would be 0.82 eV on Sb3, 0.88 eV on Te2, 0.92 eV on Sb1 and 0.96 eV on Te1, in the growth that favours each. At saturation the heat on Sb2 is 0.54 eV, with chemical potentials, counted from the elements at 0 K, of −0.04 eV for Si and 0.00 eV for Sb, in equilibrium with elemental Sb, solid Sb₈Te₉ and solid SbSiTe₃ from OQMD. That heat depends on how stable solid SbSiTe₃ really is, for which only a predicted structure was used. The higher the heat at saturation, the less dissolves.", "With the Si on Sb2, relaxing moves the nearest atoms: 6 Te by 0.07 to 0.20 Å inwards. The Si ends 0.04 Å off the site, and as nearest neighbours has 6 Te at 2.79 to 3.12 Å. By the cell's stress and the host's bulk modulus, each atom of Si would shrink the crystal by 12.6 Å³, or 40% of a mean atom's volume. The solute is set against the supercell relaxed without it, which lies 0.02 eV above the undistorted crystal. This state has no moments, and no run started with one on the solute.", "On Sb3 the Si would change the volume by −13.0 Å³, and has 6 Sb at 2.70 to 3.27 Å. On Te2 it would change the volume by −17.8 Å³, and has 6 Sb at 2.72 to 3.29 Å. On Sb1 it would change the volume by −13.5 Å³, and has 3 Sb at 2.70 Å. On Te1 it would change the volume by −18.9 Å³, and has 6 Sb at 2.85 Å.", "No site between the atoms was calculated. Each cell was relaxed again after the Si had been pushed 0.3 Å off its place, so that no symmetry could hold it. That gained no more than 0.02 eV. A lower form may still have been missed. Zero-point motion and the entropy of vibrations are left out.", "Only the neutral solute was calculated. The host's bands only touch or overlap slightly, so the real crystal may have a gap, and a charged solute may then cost less.", "The remaining notes are on the crystal's structure and ground state.", "The ground state's bands, in r²SCAN+rVV10, touch or overlap only slightly, and that functional can close a real gap."]}, "run_times": {"this_property": ["Choice of a supercell: 4 s on 16 vCPUs (Intel Xeon).", "r²SCAN+rVV10 single point, 3 runs (9 atoms, 168 k-points): 12 to 13 s each on 4 vCPUs (AMD EPYC), summing to 38 s.", "r²SCAN+rVV10 single point, 15 runs (63 atoms): from 35 s to 74 s (both of those: 9 k-points, spin-polarised) on 16 vCPUs (AMD EPYC), summing to 15 min.", "r²SCAN+rVV10 relaxation in a fixed cell, 15 runs (63 atoms, 9 k-points): from 38 s (7 steps) to 2.2 min (8 steps) on 16 vCPUs (AMD EPYC), summing to 18 min.", "Together these used 8.9 vCPU-hours.", "Its runs, timed or not, include those on the perfect crystal, but not any shared ones behind its elements' energies and its competing phases."]}}